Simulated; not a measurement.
{"formula": "Ba2Cu2AlF11", "space_group": "P3_2", "property": "spontaneous polarisation and its reversal", "method": {"name": "r²SCAN, with a search for a non-polar structure from which the Berry phase could be followed, at 0 K", "program": "The DFT code, with our own scripts for that search", "known_error": "The search can miss a real ferroelectric, as in our tests it did NaNO₂, which reverses by turning its groups."}, "notes": ["The remaining notes are on the crystal's structure and ground state.", "r²SCAN can choose the wrong magnetic order, or give one to a crystal that really has none."], "caution": "The crystal's structure or ground state is in some doubt; see the notes after the results.", "structure": {"cell": {"a": 7.307, "c": 14.062}, "sites": [["Ba", "3a", 0.0103, 0.1703, 0], ["Ba", "3a", 0.5244, 0.205, 0.8014], ["Cu", "3a", 0.103, 0.4598, 0.7465], ["Cu", "3a", 0.329, 0.3146, 0.5781], ["Al", "3a", 0.162, 0.5042, 0.2643], ["F", "3a", 0.0031, 0.248, 0.3183], ["F", "3a", 0.0382, 0.3998, 0.1533], ["F", "3a", 0.0448, 0.1754, 0.5401], ["F", "3a", 0.0726, 0.7411, 0.0428], ["F", "3a", 0.0779, 0.6247, 0.582], ["F", "3a", 0.2247, 0.5447, 0.8931], ["F", "3a", 0.262, 0.5965, 0.3854], ["F", "3a", 0.3014, 0.1128, 0.1165], ["F", "3a", 0.4233, 0.3487, 0.4456], ["F", "3a", 0.431, 0.3875, 0.9586], ["F", "3a", 0.5775, 0.188, 0.2863]], "relaxed_in": "r²SCAN", "starting_structure": "a calculated one from the Materials Project"}, "values": {"spontaneous_polarisation_μC_per_cm2": null, "switching_barrier_upper_bound_meV_per_atom": null, "polar_well_depth_upper_bound_meV_per_atom": null, "ideal_switching_field_upper_bound_MV_per_cm": null}, "ground_state": {"method": "r²SCAN", "program": "dft", "energy_above_hull_meV_per_atom": 0, "magnetic_order": "ferrimagnetic"}, "notes_on_the_results": {"notes": ["No polarisation is given. It would be the change from a non-polar structure that lies halfway between the crystal and a copy with its whole polarisation reversed. No such structure was found in the crystal's own cell that the atoms could reach by moving directly, without colliding. A non-polar structure that leads to no such copy may still lie nearby. Each atom is taken straight to a nearby place of its kind in the reversed copy, so routes on which a group turns far, and most on which layers slide, aren't tried. Nor are those in which spins turn over, or electrons hop between atoms.", "The remaining notes are on the crystal's structure and ground state.", "Its opposed Cu moments are equal, as in an antiferromagnet, and it counts as ferrimagnetic only because no symmetry relates their sites.", "Without a U, the gap in r²SCAN of a compound with moments on an open d shell can be several times too narrow."]}}